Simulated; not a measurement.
{"formula": "NbNiPd", "space_group": "Pmmn", "property": "optical response and colour of a metal", "method": {"name": "r²SCAN", "program": "dft", "known_error": "In our tests on 21 metals, its reflectance near 633 nm missed the measured one by 4 percentage points in the median, but by 19 to 28 in copper, TiN and AuAl₂, and in an earlier test by 38 in VN."}, "notes": ["The spectrum is that of independent particles, without local fields or spin–orbit coupling. The free electrons' damping isn't calculated, but taken as 0.1 eV. The transitions between bands are smeared by 0.1 eV, and their lifetimes, which would smooth peaks and dips, are left out.", "A reflectance is a flat surface's at normal incidence, and the colour is that of its mirror reflection in daylight. They and ε are means over polarisations. The film is free-standing and has that mean ε, and the sunlight is AM1.5G. The sphere is far smaller than the wavelength, and a value for a range is a mean over photon energy. The dip is the lowest clear local minimum from 390 to 750 nm, and its place is only rough.", "The lowest plasmon is taken as the first energy at which ε₁ rises through zero with an ε₂ under 2, or under 5 if that zero is sharp. The strongest peak of energy loss can lie far higher. Over 8 eV ε₁ often grazes zero, so the plasmon can be many eV wide, and another zero could have counted. Its energy hasn't been tested against measurement."], "structure": {"origin_choice": 2, "cell": {"a": 2.802, "b": 3.726, "c": 8.207}, "sites": [["Nb", "2a", 0.25, 0.25, 0.2312], ["Ni", "2a", 0.25, 0.25, 0.9288], ["Pd", "2a", 0.25, 0.25, 0.5941]], "relaxed_in": "r²SCAN", "starting_structure": "a calculated one from the Alexandria database"}, "values": {"unscreened_plasma_energy_of_free_electrons_eV": 5.27, "least_unscreened_plasma_energy_over_polarisations_eV": 3.47, "polarisation_of_plasmon_and_onset": "along a", "lowest_plasmon_eV": 11.67, "interband_onset_eV": null, "reflectance_percent": {"450 nm": 55, "550 nm": 54, "633 nm": 56, "650 nm": 56}, "permittivity_at_633_nm": {"ε1": 7.8, "ε2": 28}, "dip_in_reflectance": {"wavelength_nm": 480, "reflectance_percent": 54}, "interband_ε2": {"0.5 eV": 42, "0.75 eV": 36, "1 eV": 32, "1.25 eV": 23, "1.5 eV": 22, "2 eV": 28, "3 eV": 26, "5 eV": 10}, "colour_CIELAB": {"L*": 79, "a*": 1, "b*": 0, "C*": 1}, "sunlight_absorbed_by_an_opaque_piece_percent": 41, "daylight_through_a_10_nm_film_percent": 17, "width_of_hyperbolic_range_eV": 0.0, "absorption_of_a_small_sphere_in_water_um2_per_um3": {"400 to 700 nm": 9.6, "700 to 1350 nm": 4.6}, "mean_interband_ε2_from_800_to_2500_nm": 30}, "ground_state": {"method": "r²SCAN", "program": "dft", "energy_above_hull_meV_per_atom": 43, "magnetic_order": "none"}, "notes_on_the_results": {"notes": ["The free electrons' plasma energy is 5.27 eV (6.3 along a, 5.7 along b and 3.5 along c). The plasmon is given for light polarised along a, where the crystal conducts best. That polarisation's ε₁ first rises through zero at 1.60 eV, but with an ε₂ of 26 that is too damped to count as a plasmon. The lowest zero that is sharp, or has little loss, is the plasmon at 11.67 eV.", "Up to 8 eV, the mean ε₂ of the transitions between bands has a local peak of 28 at 2.0 eV. For light polarised along a, the ε₂ of the transitions between bands is already over 1 at 0.3 eV, the lowest energy that is looked at, so no onset is given. A clear window, in which it stays under 1 just above the plasmon, is looked for only where the plasmon lies under 5 eV.", "At 633 nm, depending on the polarisation, it reflects 58% along a, 50% along b and 60% along c, a contrast of 9 points by the unrounded values.", "The absorption of a small sphere of it in water has no strong, clear peak between 0.5 and 5 eV, but rises to 47 μm² per μm³ by 5 eV. The sphere's plasmon needs ε₁ near −3.5 and a small ε₂.", "From 0.73 eV to 1.67 eV, ε₁ is negative for one polarisation and positive for another, and that is the widest of several such stretches. But to count as hyperbolic it has to be larger in size than ε₂ in both, and no such range is 0.05 eV wide. Within that stretch it comes nearest at 1.21 eV, where ε is −18 + 30i along a, −9.1 + 33i along b and 11 + 18i along c."]}, "run_times": {"this_property": ["r²SCAN single point with independent-particle optics (6 atoms, 704 k-points, 352-point k-mesh for the optics, 109 bands, k·p interpolation between the k-points): 1.7 min on 4 vCPUs (Intel Xeon)."]}}